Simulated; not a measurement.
{"formula": "LiCa2Fe2N3", "space_group": "C2/c", "property": "effective masses", "method": {"name": "r²SCAN without spin–orbit coupling or phonons, as the bare bands' conductivity masses, averaged over each edge's carriers at 300 K", "program": "The DFT code and BoltzTraP2 26.3.1", "known_error": "We have no test on magnets, whose masses depend strongly on the functional."}, "notes": ["A carrier's mass is the harmonic mean over directions.", "The distance to the next band is the least at one k-point, among the states within 0.1 eV of the edge.", "The moments are held in their order, which a real crystal may have lost at 300 K. Another order, even of nearly the same energy, can halve or double a heavy mass.", "Coordinates of k are in the reciprocal axes of the conventional cell.", "The remaining notes are on the crystal's structure and ground state.", "r²SCAN can choose the wrong magnetic order, or give one to a crystal that really has none."], "caution": "Some of these results are doubtful; see the notes after them.", "structure": {"cell": {"a": 6.281, "b": 10.994, "c": 6.323, "beta": 94.3}, "sites": [["Li", "4e", 0, 0.1841, 0.25], ["Ca", "8f", 0.2436, 0.0624, 0.9006], ["Fe", "8f", 0.1267, 0.2973, 0.6069], ["N", "4e", 0, 0.5782, 0.25], ["N", "8f", 0.1378, 0.1335, 0.527]], "relaxed_in": "r²SCAN", "starting_structure": "a calculated one from the Open Quantum Materials Database"}, "values": {"electron_mass_mₑ": 1.3, "electron_masses_by_direction_mₑ": {"at 14° from [101]": 0.56, "at 14° from [10−1]": 3.0, "along b": 4.2}, "electron_density_of_states_mass_mₑ": 2.6, "effective_density_of_conduction_states_at_300_K_per_cm3": 1.1e+20, "conduction_bottom_at": "near k = (0.27, 1, −0.46)", "distance_to_the_next_conduction_band_of_its_spin_eV": 0.37, "hole_mass_mₑ": 1.0, "hole_masses_by_direction_mₑ": {"at 5° from [10−1]": 0.42, "along b": 2.3, "at 5° from [101]": 5.4}, "hole_density_of_states_mass_mₑ": 2.0, "effective_density_of_valence_states_at_300_K_per_cm3": 6.9e+19, "valence_top_at": "Γ", "distance_to_the_next_valence_band_of_its_spin_eV": 0.73}, "ground_state": {"method": "r²SCAN", "program": "dft", "energy_above_hull_meV_per_atom": 0, "magnetic_order": "antiferromagnetic"}, "notes_on_the_results": {"notes": ["The gap of these bands, 0.69 eV, is well under HSE06's, 1.44, but HSE06 can overstate the gaps of such compounds, so either may be the nearer.", "The remaining notes are on the crystal's structure and ground state.", "Without a U, the gap in r²SCAN of a compound with moments on an open d shell can be several times too narrow."]}, "run_times": {"this_property": ["r²SCAN single point with band energies, 6 runs (16 atoms, 192 k-points, spin-polarised): from 36 s (bands at 1 k-point) to 3.9 min (bands at 293 k-points) on 16 vCPUs (Intel Xeon), summing to 12 min.", "BoltzTraP2, band interpolation and Boltzmann transport (16 atoms, 6 bands, 603 irreducible k-points): 13 s on 4 vCPUs (AMD EPYC).", "Together these used 3.2 vCPU-hours."]}}